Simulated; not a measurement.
{"formula": "TiRu3Be8", "space_group": "P3m1", "property": "orbital make-up of the electronic states", "method": {"name": "r²SCAN, with Löwdin's projections of the states", "program": "our DFT code", "known_error": "In our tests on 61 crystals, our DFT code and VASP agreed within 0.05 eV on a centre and 1 point on a share nine times in ten, but another choice of orbitals often changes a share by 10 to 60% of itself, and typically moves a centre by 0.1 eV, or by 0.3 for an early metal's d and 0.7 for a metal's p."}, "notes": ["Our DFT code projects the states on free atoms' orbitals, made orthogonal by Löwdin's method, and our own script averages over energy, so counts and shares are approximate.", "A shell's centre is the mean energy of the middle 80% of its filled states, over all its element's atoms, and its marks are the means around their 10% and 90% points. Its count includes its share of the bonds, so a formally empty shell has one too.", "Energies are from the Fermi level, and states are counted down to −12 eV, or −17 for Ti 3d. A shell may have gaps between its marks, so its centre is a mean and needn't be a level. Weight in a distant band can pull a mark far out, and the centre too.", "Densities of states are of both spins, and are converged to about 5%, except beside narrow peaks and in dips. Those at the Fermi level are averaged over about 0.1 eV, so beside a steep edge they take in its tail.", "The rest of the states lies in shells that aren't named, such as most elements' outer s, or in no orbital, as between the atoms. Most metals' empty p shells aren't projected on, so their neighbours' counts and shares take in part of that weight."], "structure": {"cell": {"a": 4.34, "c": 7.11}, "sites": [["Ti", "1a", 0, 0, 0], ["Ru", "1a", 0, 0, 0.363], ["Ru", "1b", "1/3", "2/3", 0.4972], ["Ru", "1b", "1/3", "2/3", 0.8778], ["Be", "1c", "2/3", "1/3", 0.4335], ["Be", "1c", "2/3", "1/3", 0.931], ["Be", "3d", 0.4961, 0.5039, 0.1924], ["Be", "3d", 0.8347, 0.1653, 0.6775]], "relaxed_in": "r²SCAN", "starting_structure": "a calculated one from the Alexandria database"}, "values": {"filled_shells": {"Ti 3d": {"electrons_per_atom": 2.7, "centre_eV": -2.24, "lower_mark_eV": -5.0, "upper_mark_eV": -0.5}, "Ru 4d": {"electrons_per_atom": 7.1, "centre_eV": -2.94, "lower_mark_eV": -5.3, "upper_mark_eV": -0.8}}, "states_at_the_fermi_level_per_eV_per_atom": 0.39, "mean_states_per_eV_per_atom_in_ranges_from_the_fermi_level": {"−1.5 to 0 eV": 0.4, "−0.3 to 0 eV": 0.46, "0 to 0.3 eV": 0.34, "0 to 1.5 eV": 0.35}, "shares_at_the_fermi_level_percent": {"Ru 4d": 61, "Ti 3d": 12, "the rest": 27}, "states_at_the_fermi_level_per_eV_per_atom_of_its_element": {"Ti 3d": 0.58, "Ru 4d": 0.95}}, "ground_state": {"method": "r²SCAN", "program": "our DFT code", "energy_above_hull_meV_per_atom": 43, "magnetic_order": "none"}, "notes_on_the_results": {"notes": ["Within 1.5 eV of the Fermi level the density of states, per eV and atom and averaged over about 0.1 eV, is highest (0.65) at the lower end of that range. Within 1.5 eV of the Fermi level it is lowest (0.19) at −0.60 eV."]}, "run_times": {"this_property": ["Our DFT code, r²SCAN single point with density of states (12 atoms, 500 k-points, 3,240-point k-mesh for the density of states): 43 s on 16 vCPUs (Intel Xeon)."]}}